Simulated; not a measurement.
{"formula": "Rh4PdPt8", "space_group": "C2/m", "property": "Bader charges", "method": {"name": "r²SCAN, with Bader's analysis of the density", "program": "our DFT code", "known_error": "In our tests on over 100 crystals, our DFT code's and VASP's mean charges of an element differed by 0.01 e in the median, and by about 0.3 e at most, in perchlorates, where our DFT code's match a calculation with all the electrons."}, "notes": ["A Bader charge is not an oxidation state: in a salt it's usually smaller, and in an alloy it also counts how the atoms share the space.", "Our own script averages the atoms' charges, and gives any maximum of the density on a bond between two like atoms of a non-metal or metalloid to those atoms.", "Electrons between the atoms, as in an electride, count as an atom's unless the density has a maximum there.", "The values leave out spin–orbit coupling.", "The remaining notes are on the crystal's structure and ground state.", "The magnetic orders were compared without spin–orbit coupling, which is strong on Rh, and can change which is lowest.", "r²SCAN can give a metal moments that are too large, or that the real one lacks, and can choose the wrong order."], "structure": {"cell": {"a": 8.751, "b": 3.893, "c": 11.383, "beta": 94.56}, "sites": [["Rh", "4i", 0.1537, 0, 0.5371], ["Rh", "4i", 0.3847, 0, 0.8454], ["Pd", "2a", 0, 0, 0], ["Pt", "4i", 0.0779, 0, 0.7692], ["Pt", "4i", 0.2305, 0, 0.3098], ["Pt", "4i", 0.3072, 0, 0.0765], ["Pt", "4i", 0.4602, 0, 0.6144]], "relaxed_in": "r²SCAN", "starting_structure": "a calculated one from the Alexandria database"}, "values": {"mean_charges_e": {"Rh": 0.26, "Pd": 0.09, "Pt": -0.14}, "mean_basin_volumes_Å3": {"Rh": 13.5, "Pd": 13.7, "Pt": 15.7}}, "ground_state": {"method": "r²SCAN", "program": "our DFT code", "energy_above_hull_meV_per_atom": 7, "magnetic_order": "ferromagnetic"}, "run_times": {"this_property": ["Our DFT code, r²SCAN single point with Bader charges (13 atoms, 640 k-points, spin-polarised): 67 s on 16 vCPUs (AMD EPYC)."]}}